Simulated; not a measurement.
{"fragment": "SiBr2", "formula": "SiBr2", "face": "C54-TiSi₂(131)", "about": "Part of a network of reactions for the thermal atomic layer deposition of TiSi2 on itself. The slab was cut from the crystal at rev-vdW-DF2's lattice (a = 4.805, b = 8.267, c = 8.541 Å), and is 7.5 Å thick, with its lowest 50% of atoms held and Si and Ti outermost. In rev-vdW-DF2 its surface energy is 10% above that of the lowest face that was tried, (111), at chemical potentials midway between those of the film's equilibria with its two neighbouring solids. In rev-vdW-DF2's tests of this slab with Cl, CO and an adatom, a finer k-mesh than the energies' moved an energy of adsorption by up to 0.01 eV (0.8%), a wider cell (where the site was the same) by 0.008 eV (0.5%), and more held layers by 0.01 eV (0.7%), where the percentages are of those energies' mean size. By rev-vdW-DF2's static energies this ending would take up more Si even at the film's Si-poor limit, so a lone fragment here binds to a face that would probably be partly covered. The film is taken to be this form of the crystal, though it may grow in another, or be amorphous.", "method": "Plane-wave PAW DFT. rev-vdW-DF2 made the structures and vibrations, from starts that learned potentials proposed, and r²SCAN+rVV10, optB88-vdW and RPBE are single points on those structures. optB88-vdW is close kin to rev-vdW-DF2, so their agreement shows little, and RPBE has no dispersion, so it binds large fragments too weakly. A star marks what is adsorbed. Each fragment is alone in its cell on a clean face, where a film that grows is crowded and rough. Energies are electronic, with no zero-point energy unless they say so. The slab is Ti24Si48, with its lowest 36 atoms held, in a cell of 1.11 nm² by 22.5 Å, with a dipole correction. Its k-mesh is 2×2 shifted for structures and 3×3 shifted for energies, which are extrapolated from a Gaussian smearing of 0.2 eV. Each energy had a search for lower electronic states. rev-vdW-DF2's also tested for a magnet, and the other methods have spin only where it found one. Free molecules and solids were relaxed in rev-vdW-DF2 too, in cells and meshes of their own, and each method has one cutoff for them and the slab. Atoms count as bonded within 1.22 times the sum of their covalent radii plus 0.1 Å, and hollows of different stacking aren't told apart. Wavenumbers are with the slab held still, so by the reduced mass the stretch of a bond to one of its atoms is too low, by up to about half where that atom is much the lighter.", "search": "The learned potential PET-MAD relaxed 112 starts, which were made by docking it at random sites. It then tried 64 changes to the lowest. Another learned potential relaxed 144 more starts. DFT relaxed 2 of the proposed structures.", "known_errors": ["Against 9 binding energies of H, O and small molecules on Ru, Rh and Ir, derived from measurements, the mean absolute error was 0.33 eV (29% of the mean size) in rev-vdW-DF2, 0.49 (43%) in r²SCAN+rVV10, 0.33 (29%) in optB88-vdW and 0.29 (25%) in RPBE. In rev-vdW-DF2, all of them were too strong. RPBE's error is mostly that of NH₃ and two alkanes, which it binds too weakly or not at all. In rev-vdW-DF2, 7 differences between them of over 0.2 eV (0.61 on average) were 25% off, and 100% had the right sign. So rev-vdW-DF2 missed our pass mark (0.2 eV and 25%, with differences under 50% off and 85% right in sign). Trends between faces are barely tested. No measured case had a halogen, a precursor or a large ligand, or was on Mo or a compound.", "A random 75 early fragments were searched again, about three times as hard and from another seed. In rev-vdW-DF2 that found a state over 0.1 eV lower (3% of a mean formation energy) in 6 of them, by at most 0.8 eV. The larger ones among them had had about 50 to 65 starts on PET-MAD, where later ones have 112."], "first_starts_that_became_something_else_on_PET-MAD": {"2 Br* + Si*": 44, "SiBr* + Br*": 32}, "run_times": ["a search for a fragment's poses with the learned potential PET-MAD (75 atoms): 451 s on 16 vCPUs (AMD EPYC).", "relaxations with a learned potential, and not DFT (75 atoms): 17 s on one shared H100.", "rev-vdW-DF2 relaxation of a slab, 3 runs (72 to 75 atoms): 31 to 166 s each on 16 vCPUs (AMD EPYC, Intel Xeon).", "rev-vdW-DF2 single point on a slab, with a search for lower electronic states, 2 runs (72 atoms): 17 to 180 s each on 16 vCPUs (AMD EPYC, Intel Xeon).", "r²SCAN+rVV10 single point on a slab, with a search for lower electronic states (72 atoms): 97 s on 16 vCPUs (AMD EPYC).", "optB88-vdW single point on a slab, with a search for lower electronic states (72 atoms): 41 s on 16 vCPUs (AMD EPYC).", "RPBE single point on a slab, with a search for lower electronic states (72 atoms): 38 s on 16 vCPUs (Intel Xeon)."]}